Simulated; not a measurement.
{"formula": "PoF4", "space_group": "I4_1/amd", "property": "Bader charges", "method": {"name": "r²SCAN, with Bader's analysis of the density", "program": "our DFT code", "known_error": "In our tests on over 100 crystals, our DFT code's and VASP's mean charges of an element differed by 0.01 e in the median, and by about 0.3 e at most, in perchlorates, where our DFT code's match a calculation with all the electrons."}, "notes": ["A Bader charge is not an oxidation state: in a salt it's usually smaller, and in an alloy it also counts how the atoms share the space.", "Our own script averages the atoms' charges, and gives any maximum of the density on a bond between two like atoms of a non-metal or metalloid to those atoms.", "The values leave out spin–orbit coupling.", "The remaining notes are on the crystal's structure and ground state.", "Nearly all the compounds of Po from which the hull is built are copies of like elements' compounds, so a missing competing phase is likelier than usual.", "Without spin–orbit coupling, the gap in r²SCAN of a compound of Pb, Bi or Po can be far wider than the real one, as it is in PbTe and Bi₂Te₃.", "With spin–orbit coupling a gap in r²SCAN is usually too narrow, so it needn't be nearer the real one than the gap without."], "structure": {"origin_choice": 2, "cell": {"a": 6.955, "c": 5.887}, "sites": [["Po", "4a", 0, 0.75, 0.125], ["F", "16h", 0, 0.062, 0.1939]], "relaxed_in": "r²SCAN", "starting_structure": "a guess, made by putting other elements into another crystal's structure, with its cell estimated from like compounds, by learned potentials and a fit to DFT's volumes"}, "values": {"mean_charges_e": {"Po": 2.84, "F": -0.71}, "mean_basin_volumes_Å3": {"Po": 13.5, "F": 14.4}}, "ground_state": {"method": "r²SCAN", "program": "our DFT code", "energy_above_hull_meV_per_atom": 51, "magnetic_order": "none"}, "notes_on_the_results": {"notes": ["The remaining notes are on the crystal's structure and ground state.", "The crystal lies 51 meV per atom above another structure of this formula, one built by analogy with a form of ZrF₄, in space group P2_1/c."]}, "run_times": {"this_property": ["Our DFT code, r²SCAN single point with Bader charges (10 atoms, 256 k-points): 22 s on 4 vCPUs (Intel Xeon)."]}}